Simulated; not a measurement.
{"formula": "K2AgCl3F", "space_group": "Immm", "property": "relaxed structure and formation energy", "method": {"name": "r²SCAN+rVV10", "program": "dft"}, "notes": ["A learned potential took the relaxation's first steps, and DFT finished it. No distortion of lower symmetry was looked for, except any that an order of spins or orbitals brings, so the crystal may be unstable against one.", "The hull is built from a list of measured and predicted phases of these elements, in the same method. Most of those were relaxed by a learned potential and then loosely by DFT, which in a few left the potential's cell as it was.", "In our tests the cohesive energies of 22 transition metals missed by 0.4 eV per atom on average, and a compound carries its elements' errors in proportion.", "The states at the Fermi level are averaged over about 0.1 eV.", "A label such as Cl1 counts that element's sites, in the structure's order.", "The formation energy is relative to bcc K, fcc Ag, Cl₂ molecules and F₂ molecules.", "Our list of phases has no other structure of this formula, so none was compared.", "This is the lowest state found from six collinear starts."], "caution": "Some of these results are doubtful; see the notes after them.", "values": {"formation_energy_eV_per_atom": -1.756, "energy_above_hull_meV_per_atom": 39, "cohesive_energy_eV_per_atom": 3.16, "band_gap_eV": 0.0, "states_at_fermi_level_per_eV_per_atom": 0.34, "unenhanced_sommerfeld_coefficient_mJ_per_K2_per_mol_of_atoms": 0.8, "density_g_per_cm3": 3.05, "volume_Å3_per_atom": 24.21, "magnetic_order": "none", "dimensions_of_bonding": 3, "is_polar": false, "nearest_neighbours_Å": {"Ag–F": 2.17, "Ag–Cl": 2.44, "K–Cl": 3.1}, "neighbours": {"K": "7 Cl (1 at 3.10, 2 at 3.14 and 4 at 3.29 Å) and 2 F at 3.34 Å", "Ag": "2 F at 2.17 Å (180° apart) and 4 Cl (2 at 2.44 and 2 at 2.63 Å) [AgF₂Cl₄ octahedron]", "Cl1": "2 Ag at 2.44 Å (180° apart) and 4 K at 3.14 Å", "Cl2": "1 Ag at 2.63 Å and 5 K (1 at 3.10 and 4 at 3.29 Å)", "F": "2 Ag at 2.17 Å (180° apart) and 4 K at 3.34 Å"}, "shortest_distances_of_other_pairs_Å": {"K–Ag": 3.98}, "lowest_mixture_of_other_formulas": [{"formula": "KAgCl3", "space_group": "Pnma", "share_of_atoms": 0.714, "formation_energy_eV_per_atom": -1.326, "structure_is_from": "Alexandria"}, {"formula": "KF", "space_group": "Fm-3m", "share_of_atoms": 0.286, "formation_energy_eV_per_atom": -2.967, "structure_is_from": "the Materials Project"}], "energy_above_that_mixture_meV_per_atom": 39}, "structure": {"cell": {"a": 4.332, "b": 4.887, "c": 16.011}, "sites": [["K", "4i", 0, 0, 0.3579], ["Ag", "2a", 0, 0, 0], ["Cl", "2d", 0.5, 0, 0.5], ["Cl", "4i", 0, 0, 0.1646], ["F", "2b", 0, 0.5, 0.5]], "relaxed_in": "r²SCAN+rVV10", "before_relaxation": {"source": "a calculated one from the Alexandria database", "space_group": "Immm", "cell": {"a": 4.521, "b": 4.984, "c": 16.191}, "sites": [["K", "4i", 0, 0, 0.3597], ["Ag", "2a", 0, 0, 0], ["Cl", "2d", 0.5, 0, 0.5], ["Cl", "4i", 0, 0, 0.1629], ["F", "2b", 0, 0.5, 0.5]]}}, "notes_on_the_results": {"notes": ["Through its 4 Cl and 2 F, Ag shares corners with 4 Ag (Ag–F/Cl–Ag 180°). That count leaves out K.", "By the formula's charges, there are holes on its Ag or its anions, which r²SCAN+rVV10 may spread too far. So the real crystal may have moments or a gap, as most other salts with such holes do in our calculations."], "on_the_method": {"known_error": "On compounds with a large volume per atom in our tests, it missed measured formation enthalpies by 0.06 eV per atom and volumes by 1.7% on average. Its competing phases and elements may have used any of our builds. Put on one zero, their energies agreed within 0.13 meV per atom in nine of ten, but about one magnetic run in fifty ended in another state."}}, "run_times": {"relaxation_and_ground_state": ["The learned potential PET-MAD, first guess at the structure, which DFT may not use (7 atoms): 10 s on 4 vCPUs (Intel Xeon).", "r²SCAN+rVV10 single point, 9 runs (7 atoms): from 10 s (200 k-points, light settings) to 24 s (576 k-points) on 4 vCPUs (Intel Xeon), summing to 2.5 min.", "r²SCAN+rVV10 single point, 8 runs (14 atoms, spin-polarised, light settings): from 5 s (100 k-points) to 16 s (98 k-points) on 16 vCPUs, summing to 85 s.", "r²SCAN+rVV10 relaxation, 4 runs (7 atoms, 240 k-points, spin-polarised): from 6 s to 23 s (both of those: 6 steps) on 16 vCPUs, summing to 49 s.", "r²SCAN+rVV10 single point with band energies (7 atoms, 288 k-points, bands at 215 k-points): 12 s on 16 vCPUs (Intel Xeon).", "Together these used 49 vCPU-minutes."]}}